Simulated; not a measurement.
{"what": "The least recoil energy that knocks Br off a surface, as in sputtering and in the ion step of plasma atomic layer etching", "surface": "bare Cu(111), then modified (added Br: 1 in the cell, or 1.5 per nm²)", "kick": "It's given to the Br atom, along the outward normal.", "series": "Other records change the material, its ending, the modifier, its coverage, the kicked atoms or the angle.", "method": "Born–Oppenheimer molecular dynamics in plane-wave PAW DFT, with r²SCAN in VASP, a cutoff of 400 eV and no dipole correction. It has a shifted 2×2 mesh, Gaussian smearing of 0.2 eV, whose free energy it follows, and the PAW files Br and Cu.", "search": "The kicked atoms are given one common velocity, and the rest start still, at 0 K. Velocity Verlet moves them on VASP's forces, with no thermostat and a time step that keeps each move under about 0.1 Å. As bonds stretch, the electrons are solved again from spin-polarised starts, and a lower state is taken. A trial near the threshold then goes back to about where that state became the lower. The energy that it still gains is added to the outward motion of the kicked atoms and their ligands. A trial ends once the leading atom has turned back, or has come clear, with whatever it carries, by 2.5 Å more than the covalent radii's sum and at least 4 Å, or by 0.8 Å less once it's over the whole slab and pulled by under 0.2 eV/Å. One that does neither in 1.6 ps or 700 steps, or that nears the slab's next image, counts as not leaving. One that is clear counts as leaving if it has energy to spare. That is its kinetic energy along the normal, less the binding that remains and the numerical drift of the total energy, of which a hot molecule, or one with atoms that weren't kicked, is charged only its rise's share. The binding comes from the slab and the fragment calculated apart, each neutral and as it stands. Kicks are tried until one that takes it off and one that doesn't lie within 6%. That assumes that a stronger kick never does less, which can fail where the atom runs into others or can take them with it. Where that seemed likely, a weaker kick was tried too.", "limits": "This is one site and one direction, and counts only the first flight. What leaves is taken to be neutral, and the electrons stay in their lowest state that was found. Their total spin is free to change, which a real flight may be too quick for, and would then cost more. There are no vibrations, which would spread the threshold, and no spin–orbit coupling, which would lower it for a heavy open-shell atom. It isn't the ion energy at which sputtering begins, since an ion passes on only part of its energy, and that has to be turned outwards.", "check_against_measurements": "Three thresholds in r²SCAN were checked against electron-beam damage. A threshold's largest part is the energy to free an atom, which was checked by 24 elements' cohesive energies, without zero-point or spin–orbit terms. In r²SCAN those are a mean of 0.36 eV (6%) off, and the differences between elements 0.51 eV (25%), of which 94% have the right sign. The three thresholds meet the marks that were set beforehand, but those differences miss theirs, of 20%, so a comparison between elemental solids is rough. Its bonds to other elements weren't checked.", "slab": "Cu₆₀Br, over 66 Å². The slab was cut from the bulk crystal, with 5 atomic layers. The lowest 2 are held at the bulk's places. The modified layer is the lowest, in r²SCAN+rVV10 in our DFT code, of those that learned potentials proposed after 7,913 trial structures. A plasma leaves a layer that is less ordered, and often thicker. Its lattice is r²SCAN+rVV10's, from our DFT code. Its free atoms were relaxed in r²SCAN in VASP, to a largest force of 0.03 eV/Å.", "threshold_in_r²SCAN": {"eV": 3.37, "between_eV": [3.306, 3.488], "found": "where the spare energy vanishes, by interpolation", "the_Br_leaves_just_above_it_as": "Br", "ratio_to_the_frozen_removal_energy": 1.05}, "the_kicked_atoms": {"about": "In r²SCAN, before the kick. Bonds are judged by distance, up to 1.25 times the covalent radii's sum, but none is counted between a compound's cations, and only one for an H on a non-metal. Bader's charges scatter by about 0.1 e between like atoms.", "kicked_mass_Da": 79.9, "depth_of_the_Br_under_the_highest_atom_Å": 0.0, "bonds_to_the_rest_Å": {"Br–Cu": [2.5, 2.5, 2.52]}, "Bader_charges_e": {"the_kicked_Br": -0.44, "mean_of_the_atoms_that_hold_it": {"Cu": 0.1}}}, "frozen_removal_energy": {"about": "The energy to take the kicked atoms far away with every atom frozen, theirs and the slab's, as single points on the r²SCAN structure. The slab and the free atoms are each neutral, and each the lowest that a few starting spins led to. The other methods start from r²SCAN's electronic states, and only rVV10 has long-range dispersion. Nothing relaxes, so it's more than a desorption energy.", "eV": {"r²SCAN": 3.22, "r²SCAN+rVV10": 3.4, "PBEsol": 3.38, "RPBE": 2.57}, "the_methods": "agree that it costs energy", "spread_eV": 0.83, "spread_%_of_r²SCAN's": 25.9, "moments_in_r²SCAN_μB": {"free Br": 1, "the slab that is left": 0.0}}, "trials_in_r²SCAN": [{"kick_eV": 3.306, "outcome": "Br comes clear, but would fall back", "after_fs": 180, "steps_calculated": 38, "highest_rise_Å": 2.86, "kinetic_energy_along_the_normal_eV": 0.32, "binding_that_remains_eV": 0.43, "spare_eV": -0.07, "gained_by_changes_of_spin_state_eV": 0.01, "drift_of_the_total_energy_%_of_the_kick": -1.2}, {"kick_eV": 3.488, "outcome": "Br leaves", "after_fs": 164, "steps_calculated": 36, "highest_rise_Å": 2.9, "kinetic_energy_along_the_normal_eV": 0.5, "binding_that_remains_eV": 0.42, "spare_eV": 0.12, "gained_by_changes_of_spin_state_eV": 0.02, "drift_of_the_total_energy_%_of_the_kick": -1.1}, {"kick_eV": 4.802, "outcome": "Br leaves", "after_fs": 109, "steps_calculated": 33, "highest_rise_Å": 2.85, "kinetic_energy_along_the_normal_eV": 1.8, "binding_that_remains_eV": 0.38, "spare_eV": 1.48, "drift_of_the_total_energy_%_of_the_kick": -1.2}], "the_slowest_flight_that_left": {"about": "In r²SCAN, after the kick of 3.488 eV. The rise, the kinetic energy and the pull are along the normal, for the centre of mass of the kicked atoms with any ligands that hung on them, less any that have broken away. Their moment is that within the PAW spheres, which hold only part of it.", "columns": ["fs", "rise_Å", "kinetic_energy_eV", "the_cell's_potential_energy_eV", "pull_back_eV_per_Å", "moment_μB"], "rows": [[21.04, 0.59, 2.84, 0.62, 1.67, 0.0], [39.23, 1.03, 2.11, 1.31, 1.62, 0.0], [65.46, 1.56, 1.34, 2.06, 1.27, 0.0], [92.57, 2.0, 0.9, 2.53, 0.83, 0.0], [134.42, 2.55, 0.6, 2.76, 0.35, 0.35]], "hardest_pull_eV_per_Å": 1.69, "at_a_rise_of_Å": 0.77, "as_Br_comes_clear": {"angle_from_the_normal_deg": 0, "kinetic_energy_of_its_sideways_motion_eV": 0.0, "kinetic_energy_of_the_slab_eV": 0.09, "largest_move_of_an_atom_of_the_slab_Å": 0.13}}, "least_energy_of_a_particle_that_could_give_the_kick": {"about": "By the kinematics of one elastic head-on collision, from the r²SCAN threshold. They hold only for one direct hit from behind the atom, as by an electron that has crossed a thin foil, and aren't thresholds for a plasma's ions.", "an_ion_eV": {"He": 18.6, "Ne": 5.24, "Ar": 3.79, "Kr": 3.37, "Xe": 3.58}, "an_electron_keV": 111.0}, "tests_of_the_method": {"The frozen removal energy in r²SCAN on a shifted 4×4 mesh": {"eV": 3.19, "difference_eV": -0.03, "difference_%": -1.0}}, "structure": {"about": "In Å, with atoms counted from 0.", "cell": [[8.721, 0.0, 0.0], [-4.36, 7.553, 0.0], [0.0, 0.0, 24.2]], "symbols": ["Cu", "Cu", "Cu", "Cu", "Cu", "Cu", "Cu", "Cu", "Cu", "Cu", "Cu", "Cu", "Cu", "Cu", "Cu", "Cu", "Cu", "Cu", "Cu", "Cu", "Cu", "Cu", "Cu", "Cu", "Cu", "Cu", "Cu", "Cu", "Cu", "Cu", "Cu", "Cu", "Cu", "Cu", "Cu", "Cu", "Cu", "Cu", "Cu", "Cu", "Cu", "Cu", "Cu", "Cu", "Cu", "Cu", "Cu", "Cu", "Cu", "Cu", "Cu", "Cu", "Cu", "Cu", "Cu", "Cu", "Cu", "Cu", "Cu", "Cu", "Br"], "positions": [[-1.454, 2.518, 2.0], [-1.454, 5.035, 2.0], [-3.634, 6.294, 2.0], [0.727, 1.259, 2.0], [0.727, 3.776, 2.0], [2.907, 0.0, 2.0], [2.907, 2.518, 2.0], [2.907, 5.035, 2.0], [0.727, 6.294, 2.0], [5.087, 1.259, 2.0], [5.087, 3.776, 2.0], [7.267, 0.0, 2.0], [-0.727, 1.259, 4.056], [-0.727, 3.776, 4.056], [-2.907, 5.035, 4.056], [1.454, 0.0, 4.056], [1.454, 2.518, 4.056], [-0.727, 6.294, 4.056], [3.634, 1.259, 4.056], [3.634, 3.776, 4.056], [1.454, 5.035, 4.056], [5.814, 0.0, 4.056], [5.814, 2.518, 4.056], [3.634, 6.294, 4.056], [-0.004, -0.003, 6.109], [0.002, 2.521, 6.119], [-2.182, 3.777, 6.116], [-2.186, 6.294, 6.123], [2.181, 1.258, 6.116], [0.0, 5.035, 6.107], [4.363, -0.004, 6.108], [4.363, 2.513, 6.123], [2.18, 3.776, 6.107], [2.178, 6.291, 6.11], [6.54, 1.254, 6.109], [4.356, 5.035, 6.108], [-3.652, 6.294, 8.184], [0.726, 1.256, 8.155], [-1.455, 2.515, 8.155], [-1.45, 5.038, 8.161], [2.912, 0.002, 8.159], [0.736, 3.792, 8.18], [0.735, 6.295, 8.179], [5.096, 1.244, 8.183], [2.907, 2.522, 8.161], [2.903, 5.043, 8.179], [7.263, -0.008, 8.18], [5.086, 3.781, 8.159], [-2.902, 5.025, 10.194], [1.458, 0.001, 10.19], [-0.72, 1.27, 10.182], [-0.74, 3.767, 10.191], [-0.749, 6.291, 10.187], [1.452, 2.502, 10.191], [1.428, 4.993, 10.26], [5.792, 0.024, 10.273], [3.622, 1.258, 10.194], [3.642, 3.756, 10.187], [3.664, 6.287, 10.273], [5.812, 2.522, 10.19], [6.541, -1.259, 12.283]], "held_atoms": [0, 1, 2, 3, 4, 5, 6, 7, 8, 9, 10, 11, 12, 13, 14, 15, 16, 17, 18, 19, 20, 21, 22, 23], "kicked_atoms": [60], "direction_of_the_kick": [0, 0, 1], "moves_of_over_0.2_Å_by_the_end_of_the_trial_at_3.488_eV": {"Br 60": [0.0, 0.01, 2.9]}}, "run_times": ["r²SCAN relaxation in VASP (61 atoms): 2,128 s on 32 vCPUs (Intel Xeon).", "single point in VASP (r²SCAN), 7 runs (60 to 61 atoms): 381 to 845 s each on 32 vCPUs (AMD EPYC).", "single points of a free atom or molecule in VASP, in several spin states (r²SCAN) (1 atoms): 54 s on 16 vCPUs (AMD EPYC).", "a leg of a r²SCAN trajectory in VASP, 6 runs (61 atoms): 1,888 to 5,609 s each on 32 vCPUs (AMD EPYC, Intel Xeon).", "single points in VASP (r²SCAN, r²SCAN+rVV10, PBEsol, RPBE), 2 runs (60 to 61 atoms): 360 to 563 s each on 32 vCPUs (AMD EPYC, Intel Xeon).", "single points of a free atom or molecule in VASP, in several spin states (r²SCAN, r²SCAN+rVV10, PBEsol, RPBE) (1 atoms): 83 s on 16 vCPUs (AMD EPYC).", "r²SCAN single point in VASP, with Bader's charges by critic2 (61 atoms): 454 s on 32 vCPUs (AMD EPYC)."]}